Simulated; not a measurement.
{"material": "amorphous SiO₂/largely crystalline HfO₂ with an oxide layer of 75% Ti and 25% Y", "family": "dipole layers between amorphous silica and largely crystalline hafnia", "design": {"dopant": "Ti", "codopant": "Y", "share": 25}, "added_cations_1e14_per_cm2": {"Ti": 5.44, "Y": 1.81}, "method": "Learned potentials made this structure. NEP89 quenched the two films, and PET-MAD relaxed them, and then, with every mass set to 25 u, melted the middle of the stack at 5000 K, held it at 3200 K for 4.5 ps, cooled it to 1400 K in 9 ps and then to 100 K, and relaxed it. r²SCAN at 500 eV (PAW, Γ point, dipole correction) then relaxed it for up to 12 steps, towards 0.12 eV/Å. Atoms tagged 0 stayed where the potentials put them, and those tagged 2 moved as one body. The undoped stacks' and crystalline oxides' values were calculated beforehand in the DFT code, with the same PAW files. A threshold shift is the vacuum step of a blank, which is the same stack with a layer of HfO₂, less this stack's.", "check_against_measurements": "This method missed its check: for six elements, differences between mean shifts were 0.32 V off, where 0.25 was allowed and predicting no change gives 0.44. That supports a large change's direction, and not its size. The other quantities are unchecked. Measured with Ti alone, in other stacks: about +0.25 V for 1 nm of its oxide (Maeng et al., Applied Physics Letters 96, 082905, 2010). Measured with Y alone, in other stacks: −0.14 V for 0.1 nm of its oxide, and −0.22 V for 0.7 nm (Zheng et al., IEEE Transactions on Electron Devices, 2022).", "limits": "There is no silicon channel, gate metal or fixed charge, and the layer was put at the interface by hand. The potentials have no explicit long-range electrostatics. PET-MAD's energies favour large dipoles more than r²SCAN's do, so it probably exaggerates differences between layers. The slab's free faces can set its gap. The melt's height is fixed by an assumed volume for each oxide, which the added thickness mostly repeats.", "note": "This is one small glass. Its step scatters from glass to glass by 0.6 to 1.2 V, depending on the layer, so only the mean of many is a prediction. A state's shares are as the DFT code divides it among the atoms, and another division would give other shares.", "zero_of_the_shifts": "The blank only adds HfO₂ to HfO₂, which should shift nothing, yet its vacuum step lies 0.26 ± 0.05 V from that of the stack with no layer, for an unknown cause. So the zero of these shifts is unsure by about that much, and those from the blank were mostly more negative than the measured ones. This layer's mean shift is negative from the blank and positive from the stack with no layer, so the calculation doesn't show which way it moves a threshold.", "threshold_shift_of_all_cells_V": {"mean": -0.105, "standard_error": 0.063, "cells": 127, "mean_from_the_stack_with_no_layer": 0.158}, "r2SCAN": {"vacuum_step_hafnia_less_silica_eV": -1.98, "slab_gap_eV": 3.126, "highest_filled_state_shares": {"O": 0.95, "Si": 0.04, "Hf": 0.0, "Y": 0.0, "Ti": 0.0}, "lowest_empty_state_shares": {"O": 0.24, "Si": 0.01, "Hf": 0.03, "Y": 0.01, "Ti": 0.71}, "threshold_shift_V": 0.479, "largest_force_left_eV_per_angstrom": 0.107, "dopants": {"Ti": {"effective_coordination_number": 4.12, "oxygen_bond_angstrom": 1.858, "share_of_its_oxygens_on_Si": 0.42, "share_of_its_oxygens_on_Hf": 0.54}, "Y": {"effective_coordination_number": 5.26, "oxygen_bond_angstrom": 2.241, "share_of_its_oxygens_on_Si": 0.42, "share_of_its_oxygens_on_Hf": 0.58}}, "Si_O_Si_bridges": 42, "oxygens_on_one_Si": 13, "O_O_bonds": 0}, "structure_from_the_learned_potentials": {"cell_angstrom": [10.5, 10.5, 29.0], "elements": "O Si O O O O Si O O O Si O O O Si O O Si O Si O Si O O O Si O Si Si O Si Si O O O O Si O O O O O Si O O O O O Si Si Si Si O O O O O O O O Si O O Si Si Si O O Si O Si O O Hf O Hf Hf Hf Hf O Hf O Hf Hf O O Hf O Hf O Hf O Hf O O Hf O O O Hf O Hf O O O O O O O O O O Hf O O O O O O O O O O O Hf Hf Hf O Hf O O Hf O O O O Hf O Hf O Hf O O O O Y O Ti O Ti O Y O O Ti O O Ti Ti O O O Ti O O O O", "tags": "01010000100110100100010101110100001000111101111011010101101111101001001111221122122112121211222211111221222112212122211112221221111212111222212111111111111111111111111", "positions_angstrom": [[2.121, 7.28, 5.218], [6.428, 9.093, 9.874], [10.264, 1.556, 7.953], [2.83, 9.232, 12.15], [2.691, 8.242, 7.707], [8.355, 8.876, 6.772], [4.831, 10.38, 6.102], [0.05, 10.174, 5.992], [6.008, 1.795, 11.958], [6.27, 8.581, 8.34], [0.687, 0.964, 6.729], [0.221, 8.766, 12.101], [1.299, 2.538, 9.926], [10.127, 7.461, 5.589], [0.521, 7.423, 11.193], [0.096, 8.623, 8.005], [5.405, 4.219, 6.368], [5.212, 5.515, 10.218], [1.073, 3.748, 7.558], [0.381, 2.865, 8.712], [3.674, 9.359, 5.523], [8.748, 3.801, 10.352], [3.021, 3.514, 5.695], [8.06, 6.909, 12.675], [0.8, 4.905, 5.234], [6.026, 3.373, 12.298], [7.5, 3.956, 12.683], [2.228, 3.67, 13.356], [0.868, 6.426, 5.802], [5.42, 4.1, 10.981], [1.425, 3.586, 5.982], [3.498, 0.993, 8.324], [4.831, 1.484, 5.628], [4.603, 10.494, 7.694], [6.696, 0.186, 9.883], [6.742, 6.724, 6.611], [9.913, 8.779, 6.543], [4.023, 2.496, 7.926], [3.303, 1.01, 9.963], [1.509, 6.545, 12.149], [8.265, 0.513, 11.995], [10.294, 10.376, 14.119], [6.857, 8.356, 6.854], [3.658, 5.881, 10.676], [5.232, 9.654, 13.28], [9.665, 3.835, 9.053], [7.736, 8.399, 10.623], [1.055, 6.288, 7.42], [3.084, 6.238, 12.137], [7.904, 6.709, 10.981], [1.317, 7.613, 8.31], [7.946, 6.471, 14.242], [0.813, 2.128, 5.579], [9.62, 6.819, 10.788], [2.126, 0.716, 7.472], [0.696, 4.028, 13.742], [2.855, 2.73, 14.481], [6.137, 9.443, 5.858], [7.774, 2.516, 10.22], [1.459, 7.571, 9.892], [4.382, 8.804, 12.178], [1.438, 0.934, 11.994], [2.726, 3.079, 11.912], [5.452, 5.758, 6.981], [7.224, 1.218, 11.014], [3.242, 7.932, 6.19], [4.287, 6.706, 6.374], [5.035, 8.908, 10.719], [4.372, 2.923, 6.383], [5.309, 5.519, 8.588], [2.282, 1.845, 10.951], [7.951, 5.188, 10.324], [4.644, 4.472, 19.949], [9.549, 3.339, 19.448], [2.658, 3.332, 21.761], [4.408, 4.746, 22.247], [2.447, 1.464, 15.884], [1.102, 0.482, 18.547], [4.407, 9.993, 22.26], [6.162, 5.858, 21.966], [6.01, 8.482, 19.693], [9.656, 3.328, 21.765], [0.907, 4.743, 22.247], [2.651, 8.32, 19.61], [4.375, 1.968, 19.877], [2.657, 0.606, 21.964], [9.644, 8.666, 19.592], [4.406, 8.619, 23.732], [4.545, 0.618, 18.377], [7.904, 3.37, 23.72], [9.668, 1.061, 15.747], [9.642, 10.421, 18.612], [9.658, 2.077, 23.349], [2.657, 8.58, 21.777], [4.404, 3.374, 23.718], [0.909, 9.992, 22.26], [9.929, 4.554, 17.772], [6.267, 7.268, 18.081], [4.514, 9.83, 20.086], [1.083, 5.772, 18.284], [8.829, 7.926, 17.956], [7.91, 4.744, 22.25], [0.907, 6.178, 23.778], [7.83, 9.389, 20.202], [4.408, 0.935, 23.777], [6.155, 3.334, 21.763], [6.155, 8.581, 21.777], [0.805, 4.576, 20.068], [7.843, 4.408, 20.0], [0.908, 0.934, 23.779], [0.91, 3.372, 23.718], [2.636, 4.519, 18.239], [2.658, 7.325, 23.356], [4.366, 7.288, 19.947], [7.913, 6.178, 23.78], [9.657, 0.601, 21.969], [6.16, 0.606, 21.966], [0.723, 7.313, 19.569], [0.822, 2.133, 19.615], [2.641, 10.236, 14.595], [1.008, 9.726, 20.148], [9.659, 5.856, 21.962], [9.656, 8.577, 21.775], [4.408, 6.179, 23.776], [6.212, 3.11, 19.755], [7.906, 9.991, 22.262], [6.158, 2.082, 23.348], [9.049, 5.306, 14.61], [2.67, 3.165, 19.624], [8.011, 1.849, 19.901], [4.423, 0.743, 16.201], [2.658, 2.082, 23.346], [6.312, 9.909, 18.165], [2.656, 5.858, 21.962], [8.209, 7.916, 14.964], [2.818, 9.842, 18.274], [7.324, 8.514, 16.765], [7.908, 0.932, 23.782], [9.659, 7.324, 23.356], [0.908, 8.619, 23.732], [6.16, 7.327, 23.358], [4.186, 7.257, 12.818], [7.903, 8.618, 23.734], [4.501, 4.966, 16.149], [8.107, 10.424, 16.373], [8.717, 9.24, 12.921], [6.455, 6.046, 14.613], [1.411, 10.014, 13.052], [6.192, 6.608, 10.872], [4.856, 5.196, 14.514], [0.877, 0.276, 16.554], [4.45, 5.917, 18.158], [0.703, 2.687, 16.067], [9.779, 3.572, 11.592], [4.51, 9.845, 14.984], [9.006, 2.133, 17.581], [2.764, 1.826, 17.914], [7.89, 0.876, 18.322], [10.443, 4.362, 15.878], [5.354, 8.62, 15.861], [1.062, 5.614, 16.177], [5.248, 3.644, 13.692], [9.219, 3.778, 13.295], [9.036, 2.501, 14.526], [2.652, 7.099, 17.99], [6.216, 1.957, 18.087], [3.123, 5.11, 13.363]]}, "structure_after_r2SCAN": {"cell_angstrom": [10.5, 10.5, 29.0], "elements": "O Si O O O O Si O O O Si O O O Si O O Si O Si O Si O O O Si O Si Si O Si Si O O O O Si O O O O O Si O O O O O Si Si Si Si O O O O O O O O Si O O Si Si Si O O Si O Si O O Hf O Hf Hf Hf Hf O Hf O Hf Hf O O Hf O Hf O Hf O Hf O O Hf O O O Hf O Hf O O O O O O O O O O Hf O O O O O O O O O O O Hf Hf Hf O Hf O O Hf O O O O Hf O Hf O Hf O O O O Y O Ti O Ti O Y O O Ti O O Ti Ti O O O Ti O O O O", "tags": "01010000100110100100010101110100001000111101111011010101101111101001001111221122122112121211222211111221222112212122211112221221111212111222212111111111111111111111111", "positions_angstrom": [[2.121, 7.28, 5.218], [6.451, 9.005, 9.879], [10.264, 1.556, 7.953], [2.841, 9.18, 12.06], [2.691, 8.242, 7.707], [8.355, 8.876, 6.772], [4.831, 10.38, 6.102], [0.05, 10.174, 5.992], [6.013, 1.644, 11.898], [6.27, 8.581, 8.34], [0.687, 0.964, 6.729], [0.238, 8.612, 12.092], [1.306, 2.546, 9.931], [10.127, 7.461, 5.589], [0.516, 7.273, 11.172], [0.096, 8.623, 8.005], [5.405, 4.219, 6.368], [5.21, 5.401, 10.212], [1.073, 3.748, 7.558], [0.381, 2.865, 8.712], [3.674, 9.359, 5.523], [8.772, 3.709, 10.362], [3.021, 3.514, 5.695], [8.066, 6.718, 12.675], [0.8, 4.905, 5.234], [6.025, 3.216, 12.24], [7.503, 3.741, 12.693], [2.253, 3.498, 13.408], [0.868, 6.426, 5.802], [5.452, 3.953, 10.916], [1.425, 3.586, 5.982], [3.498, 0.993, 8.324], [4.831, 1.484, 5.628], [4.603, 10.494, 7.694], [6.775, 0.077, 9.885], [6.742, 6.724, 6.611], [9.913, 8.779, 6.543], [4.023, 2.496, 7.926], [3.285, 0.969, 9.957], [1.485, 6.366, 12.12], [8.268, 0.366, 12.057], [10.312, 10.186, 14.098], [6.857, 8.356, 6.854], [3.654, 5.704, 10.703], [5.244, 9.479, 13.265], [9.666, 3.83, 9.057], [7.725, 8.263, 10.645], [1.055, 6.288, 7.42], [3.063, 6.077, 12.149], [7.885, 6.569, 10.992], [1.317, 7.613, 8.31], [7.963, 6.249, 14.228], [0.813, 2.128, 5.579], [9.607, 6.685, 10.772], [2.126, 0.716, 7.472], [0.712, 3.812, 13.787], [2.893, 2.549, 14.524], [6.137, 9.443, 5.858], [7.879, 2.369, 10.241], [1.456, 7.506, 9.89], [4.37, 8.686, 12.134], [1.365, 0.835, 11.953], [2.741, 2.935, 11.957], [5.452, 5.758, 6.981], [7.284, 1.089, 11.027], [3.242, 7.932, 6.19], [4.287, 6.706, 6.374], [5.052, 8.806, 10.693], [4.372, 2.923, 6.383], [5.309, 5.519, 8.588], [2.243, 1.767, 10.942], [7.909, 5.055, 10.342], [4.706, 4.022, 19.969], [9.638, 2.93, 19.442], [2.734, 2.85, 21.761], [4.484, 4.264, 22.247], [2.492, 1.21, 15.876], [1.173, 0.064, 18.531], [4.484, 9.511, 22.26], [6.238, 5.376, 21.967], [6.081, 8.056, 19.684], [9.733, 2.846, 21.765], [0.984, 4.261, 22.247], [2.735, 7.904, 19.598], [4.45, 1.521, 19.87], [2.734, 0.124, 21.964], [9.706, 8.249, 19.569], [4.483, 8.137, 23.732], [4.607, 0.205, 18.36], [7.98, 2.888, 23.72], [9.711, 0.796, 15.735], [9.711, 10.014, 18.626], [9.735, 1.595, 23.349], [2.733, 8.098, 21.777], [4.481, 2.892, 23.718], [0.985, 9.509, 22.26], [9.991, 4.189, 17.783], [6.308, 6.892, 18.033], [4.572, 9.384, 20.07], [1.176, 5.36, 18.278], [8.862, 7.566, 17.926], [7.986, 4.262, 22.25], [0.984, 5.696, 23.778], [7.903, 8.928, 20.213], [4.485, 0.453, 23.777], [6.231, 2.851, 21.763], [6.232, 8.099, 21.777], [0.896, 4.138, 20.063], [7.916, 3.973, 20.008], [0.985, 0.452, 23.779], [0.987, 2.89, 23.718], [2.722, 4.096, 18.229], [2.734, 6.843, 23.356], [4.451, 6.855, 19.956], [7.99, 5.695, 23.781], [9.734, 0.118, 21.969], [6.236, 0.124, 21.967], [0.787, 6.898, 19.538], [0.888, 1.704, 19.607], [2.646, 10.05, 14.552], [1.089, 9.291, 20.136], [9.736, 5.374, 21.963], [9.732, 8.095, 21.776], [4.484, 5.697, 23.776], [6.283, 2.677, 19.761], [7.983, 9.509, 22.262], [6.235, 1.6, 23.348], [9.066, 5.087, 14.597], [2.744, 2.744, 19.616], [8.069, 1.413, 19.911], [4.465, 0.438, 16.192], [2.735, 1.6, 23.346], [6.387, 9.516, 18.18], [2.733, 5.376, 21.962], [8.255, 7.685, 14.948], [2.889, 9.424, 18.242], [7.361, 8.187, 16.752], [7.985, 0.45, 23.782], [9.736, 6.842, 23.356], [0.984, 8.137, 23.732], [6.236, 6.845, 23.358], [4.112, 7.165, 12.79], [7.98, 8.136, 23.734], [4.555, 4.621, 16.143], [8.165, 10.12, 16.383], [8.729, 9.056, 12.905], [6.478, 5.821, 14.629], [1.418, 9.887, 12.993], [6.169, 6.479, 10.924], [4.868, 4.966, 14.524], [0.917, 0.009, 16.544], [4.542, 5.495, 18.18], [0.743, 2.402, 16.06], [9.816, 3.513, 11.599], [4.512, 9.562, 14.968], [9.106, 1.775, 17.629], [2.822, 1.427, 17.93], [7.96, 0.5, 18.306], [10.472, 4.069, 15.863], [5.384, 8.334, 15.822], [1.109, 5.303, 16.187], [5.215, 3.461, 13.62], [9.219, 3.565, 13.303], [9.074, 2.313, 14.594], [2.757, 6.681, 17.996], [6.291, 1.554, 18.077], [3.11, 4.971, 13.406]]}, "run_times": ["melt and quench of 2 cells with the learned potential PET-MAD, 64 runs (167 atoms): 3,027 to 7,310 s each on 4 vCPUs (AMD EPYC, Intel Xeon).", "r²SCAN relaxation, 128 runs (167 atoms): 113 to 884 s each on 16 vCPUs (AMD EPYC, Intel Xeon).", "HSE06 single point, 4 runs (167 atoms): 478 to 940 s each on 16 vCPUs (AMD EPYC, Intel Xeon)."]}